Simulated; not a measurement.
{"material": "amorphous Y₀.₇Ti₀.₃O₁.₆₅ on 4H-SiC", "family": "amorphous insulators on GaN and silicon carbide", "design": {"channel": "4H-SiC", "host": "Y", "guest": "Ti", "share": 0.3, "nitrogen": 0}, "what": "one periodic stack of amorphous Y₀.₇Ti₀.₃O₁.₆₅ and 4H-SiC(0001), with two interfaces", "formula": "Ti11Y26C120H24O73Si120", "method": "Quenched from the melt with the learned potential PET-MAD, and partly relaxed in r²SCAN with the channel's inner planes held. The barriers use this stack's line-up, HSE06 edges for the channel, and dielectric-dependent PBE0 edges for the vibrating glass. The channel is two mirrored halves, whose backs are capped with hydrogen and face each other across a gap.", "check_against_measurements": {"summary": "Barriers for holes were compared with 18 photoemission values from three groups, mostly of simple oxides on GaN. A change of insulator within one group's values was 0.63 eV off, against 1.03 eV for predicting no change, but among the metal oxides alone it was hardly better than predicting no change. Barriers for electrons failed the same check (1.6 eV off, no better than no change), and oxynitrides, the interface's own dipole and the other properties are unchecked.", "properties": {"barrier for holes": {"bar": "missed, with an error in a change of 0.63 eV, where 0.5 was allowed and predicting no change gives 1.03", "least_change_taken_as_resolved": "0.65 eV"}}, "failed": {"barrier for electrons": "an error in a change of 1.63 eV, against a bar of 0.50 and 1.60 for predicting no change"}}, "caveats": ["The hybrid's gaps of these glasses can miss those of real films by about 2 eV either way. Silica's is 9.9 eV against a measured 8.9 (Afanas'ev and Stesmans, 2000), and MgO's barriers on GaN are 2.3 eV for holes and 0.1 for electrons, against a measured 1.2 and 2.8 (Supardan and colleagues, 2019)."], "caution": "Some of these results are doubtful; see the notes after them.", "quench_ps": 13.8, "barriers_ev": {"electrons": 0.252, "holes": 2.133}, "r2scan_gap_at_one_k_point_ev": 1.668, "largest_force_left_ev_angstrom": 0.032, "structure_from_learned_potential": {"lattice_angstrom": [[9.228, 5.328, 0.0], [-9.228, 5.328, 0.0], [0.0, 0.0, 44.71]], "sites_fractional": [["Si", 0.0079, 0.5138, 0.6124], ["Si", 0.1703, 0.8398, 0.6111], ["Si", 0.0033, 0.0039, 0.6116], ["Si", 0.1634, 0.3372, 0.6134], ["Si", 0.3385, 0.6695, 0.6138], ["Si", 0.3316, 0.1706, 0.6134], ["Si", 0.5073, 0.5038, 0.6149], ["Si", 0.6672, 0.8381, 0.6136], ["Si", 0.5009, 0.0047, 0.6122], ["Si", 0.674, 0.3412, 0.6136], ["Si", 0.8358, 0.6733, 0.6122], ["Si", 0.8334, 0.1682, 0.614], ["C", 0.1743, 0.6742, 0.5984], ["C", 0.3352, 0.0067, 0.5985], ["C", 0.1678, 0.1723, 0.5988], ["C", 0.3371, 0.5013, 0.6002], ["C", 0.5018, 0.8375, 0.5989], ["C", 0.5031, 0.336, 0.6002], ["C", 0.668, 0.6711, 0.5994], ["C", 0.8348, 0.0027, 0.5991], ["C", 0.6689, 0.1718, 0.5993], ["C", 0.8373, 0.507, 0.5989], ["C", 0.0018, 0.8365, 0.5979], ["C", 0.9989, 0.3395, 0.5994], ["Si", 0.1683, 0.6677, 0.5564], ["Si", 0.3339, 0.0015, 0.5564], ["Si", 0.167, 0.1679, 0.5566], ["Si", 0.3342, 0.5, 0.5574], ["Si", 0.5001, 0.8337, 0.5568], ["Si", 0.5003, 0.3337, 0.5573], ["Si", 0.6663, 0.6673, 0.5569], ["Si", 0.8332, 0.0004, 0.5568], ["Si", 0.6673, 0.1679, 0.5569], ["Si", 0.8337, 0.5008, 0.5566], ["Si", 0.9999, 0.8334, 0.5561], ["Si", 0.9997, 0.3344, 0.557], ["C", 0.1667, 0.5, 0.5427], ["C", 0.3333, 0.8333, 0.5427], ["C", 0.1667, 1.0, 0.5427], ["C", 0.3333, 0.3333, 0.5427], ["C", 0.5, 0.6667, 0.5427], ["C", 0.5, 0.1667, 0.5427], ["C", 0.6667, 0.5, 0.5427], ["C", 0.8333, 0.8333, 0.5427], ["C", 0.6667, 1.0, 0.5427], ["C", 0.8333, 0.3333, 0.5427], ["C", 0.0, 0.6667, 0.5427], ["C", 0.0, 0.1667, 0.5427], ["Si", 0.1667, 0.5, 0.5003], ["Si", 0.3333, 0.8333, 0.5003], ["Si", 0.1667, 1.0, 0.5003], ["Si", 0.3333, 0.3333, 0.5003], ["Si", 0.5, 0.6667, 0.5003], ["Si", 0.5, 0.1667, 0.5003], ["Si", 0.6667, 0.5, 0.5003], ["Si", 0.8333, 0.8333, 0.5003], ["Si", 0.6667, 1.0, 0.5003], ["Si", 0.8333, 0.3333, 0.5003], ["Si", 0.0, 0.6667, 0.5003], ["Si", 0.0, 0.1667, 0.5003], ["C", 0.1667, 0.6667, 0.4862], ["C", 0.3333, 0.0, 0.4862], ["C", 0.1667, 0.1667, 0.4862], ["C", 0.3333, 0.5, 0.4862], ["C", 0.5, 0.8333, 0.4862], ["C", 0.5, 0.3333, 0.4862], ["C", 0.6667, 0.6667, 0.4862], ["C", 0.8333, 0.0, 0.4862], ["C", 0.6667, 0.1667, 0.4862], ["C", 0.8333, 0.5, 0.4862], ["C", 0.0, 0.8333, 0.4862], ["C", 0.0, 0.3333, 0.4862], ["Si", 0.1667, 0.6667, 0.444], ["Si", 0.3333, 0.0, 0.444], ["Si", 0.1667, 0.1667, 0.444], ["Si", 0.3333, 0.5, 0.444], ["Si", 0.5, 0.8333, 0.444], ["Si", 0.5, 0.3333, 0.444], ["Si", 0.6667, 0.6667, 0.444], ["Si", 0.8333, 0.0, 0.444], ["Si", 0.6667, 0.1667, 0.444], ["Si", 0.8333, 0.5, 0.444], ["Si", 0.0, 0.8333, 0.444], ["Si", 0.0, 0.3333, 0.444], ["C", 1.0, 0.5, 0.43], ["C", 0.1667, 0.8333, 0.43], ["C", 0.0, 0.0, 0.43], ["C", 0.1667, 0.3333, 0.43], ["C", 0.3333, 0.6667, 0.43], ["C", 0.3333, 0.1667, 0.43], ["C", 0.5, 0.5, 0.43], ["C", 0.6667, 0.8333, 0.43], ["C", 0.5, 1.0, 0.43], ["C", 0.6667, 0.3333, 0.43], ["C", 0.8333, 0.6667, 0.43], ["C", 0.8333, 0.1667, 0.43], ["Si", 1.0, 0.5, 0.3877], ["Si", 0.1667, 0.8333, 0.3877], ["Si", 0.0, 0.0, 0.3877], ["Si", 0.1667, 0.3333, 0.3877], ["Si", 0.3333, 0.6667, 0.3877], ["Si", 0.3333, 0.1667, 0.3877], ["Si", 0.5, 0.5, 0.3877], ["Si", 0.6667, 0.8333, 0.3877], ["Si", 0.5, 1.0, 0.3877], ["Si", 0.6667, 0.3333, 0.3877], ["Si", 0.8333, 0.6667, 0.3877], ["Si", 0.8333, 0.1667, 0.3877], ["C", 0.1667, 0.6667, 0.3736], ["C", 0.3333, 0.0, 0.3736], ["C", 0.1667, 0.1667, 0.3736], ["C", 0.3333, 0.5, 0.3736], ["C", 0.5, 0.8333, 0.3736], ["C", 0.5, 0.3333, 0.3736], ["C", 0.6667, 0.6667, 0.3736], ["C", 0.8333, 0.0, 0.3736], ["C", 0.6667, 0.1667, 0.3736], ["C", 0.8333, 0.5, 0.3736], ["C", 0.0, 0.8333, 0.3736], ["C", 0.0, 0.3333, 0.3736], ["H", 0.1667, 0.6667, 0.3496], ["H", 0.3333, 0.0, 0.3496], ["H", 0.1667, 0.1667, 0.3496], ["H", 0.3333, 0.5, 0.3496], ["H", 0.5, 0.8333, 0.3496], ["H", 0.5, 0.3333, 0.3496], ["H", 0.6667, 0.6667, 0.3496], ["H", 0.8333, 0.0, 0.3496], ["H", 0.6667, 0.1667, 0.3496], ["H", 0.8333, 0.5, 0.3496], ["H", 0.0, 0.8333, 0.3496], ["H", 0.0, 0.3333, 0.3496], ["Si", 0.0001, 0.5022, 0.9988], ["Si", 0.1679, 0.8337, 0.9996], ["Si", 0.9959, 0.9987, 0.9988], ["Si", 0.1644, 0.3352, 0.9989], ["Si", 0.3334, 0.6695, 0.0014], ["Si", 0.3334, 0.1681, 0.0006], ["Si", 0.4979, 0.5021, 0.9999], ["Si", 0.6616, 0.8374, 0.9994], ["Si", 0.5015, 0.008, 0.0023], ["Si", 0.6663, 0.3332, 0.0005], ["Si", 0.8303, 0.6639, 0.9983], ["Si", 0.8325, 0.1709, 0.9994], ["C", 0.1654, 0.6671, 0.0142], ["C", 0.3323, 0.0026, 0.0147], ["C", 0.1649, 0.1669, 0.0125], ["C", 0.3317, 0.5004, 0.014], ["C", 0.4986, 0.8381, 0.0146], ["C", 0.4996, 0.3352, 0.0137], ["C", 0.6653, 0.6697, 0.013], ["C", 0.8318, 0.0017, 0.0132], ["C", 0.6681, 0.1702, 0.0152], ["C", 0.8325, 0.5001, 0.0134], ["C", 0.9982, 0.8329, 0.0128], ["C", 0.0, 0.3359, 0.0138], ["Si", 0.1659, 0.6664, 0.0563], ["Si", 0.3329, 0.0003, 0.0567], ["Si", 0.1661, 0.1664, 0.0558], ["Si", 0.3327, 0.4997, 0.0563], ["Si", 0.5001, 0.8342, 0.0567], ["Si", 0.5001, 0.3337, 0.0564], ["Si", 0.6668, 0.6674, 0.0558], ["Si", 0.8332, 0.0002, 0.0558], ["Si", 0.6675, 0.1676, 0.0569], ["Si", 0.8335, 0.5, 0.0559], ["Si", 0.9993, 0.8331, 0.0556], ["Si", 0.0003, 0.334, 0.0559], ["C", 0.1667, 0.5, 0.0703], ["C", 0.3333, 0.8333, 0.0703], ["C", 0.1667, 1.0, 0.0703], ["C", 0.3333, 0.3333, 0.0703], ["C", 0.5, 0.6667, 0.0703], ["C", 0.5, 0.1667, 0.0703], ["C", 0.6667, 0.5, 0.0703], ["C", 0.8333, 0.8333, 0.0703], ["C", 0.6667, 1.0, 0.0703], ["C", 0.8333, 0.3333, 0.0703], ["C", 0.0, 0.6667, 0.0703], ["C", 0.0, 0.1667, 0.0703], ["Si", 0.1667, 0.5, 0.1126], ["Si", 0.3333, 0.8333, 0.1126], ["Si", 0.1667, 1.0, 0.1126], ["Si", 0.3333, 0.3333, 0.1126], ["Si", 0.5, 0.6667, 0.1126], ["Si", 0.5, 0.1667, 0.1126], ["Si", 0.6667, 0.5, 0.1126], ["Si", 0.8333, 0.8333, 0.1126], ["Si", 0.6667, 1.0, 0.1126], ["Si", 0.8333, 0.3333, 0.1126], ["Si", 0.0, 0.6667, 0.1126], ["Si", 0.0, 0.1667, 0.1126], ["C", 0.1667, 0.6667, 0.1267], ["C", 0.3333, 0.0, 0.1267], ["C", 0.1667, 0.1667, 0.1267], ["C", 0.3333, 0.5, 0.1267], ["C", 0.5, 0.8333, 0.1267], ["C", 0.5, 0.3333, 0.1267], ["C", 0.6667, 0.6667, 0.1267], ["C", 0.8333, 0.0, 0.1267], ["C", 0.6667, 0.1667, 0.1267], ["C", 0.8333, 0.5, 0.1267], ["C", 0.0, 0.8333, 0.1267], ["C", 0.0, 0.3333, 0.1267], ["Si", 0.1667, 0.6667, 0.169], ["Si", 0.3333, 0.0, 0.169], ["Si", 0.1667, 0.1667, 0.169], ["Si", 0.3333, 0.5, 0.169], ["Si", 0.5, 0.8333, 0.169], ["Si", 0.5, 0.3333, 0.169], ["Si", 0.6667, 0.6667, 0.169], ["Si", 0.8333, 0.0, 0.169], ["Si", 0.6667, 0.1667, 0.169], ["Si", 0.8333, 0.5, 0.169], ["Si", 0.0, 0.8333, 0.169], ["Si", 0.0, 0.3333, 0.169], ["C", 1.0, 0.5, 0.1829], ["C", 0.1667, 0.8333, 0.1829], ["C", 0.0, 0.0, 0.1829], ["C", 0.1667, 0.3333, 0.1829], ["C", 0.3333, 0.6667, 0.1829], ["C", 0.3333, 0.1667, 0.1829], ["C", 0.5, 0.5, 0.1829], ["C", 0.6667, 0.8333, 0.1829], ["C", 0.5, 1.0, 0.1829], ["C", 0.6667, 0.3333, 0.1829], ["C", 0.8333, 0.6667, 0.1829], ["C", 0.8333, 0.1667, 0.1829], ["Si", 1.0, 0.5, 0.2253], ["Si", 0.1667, 0.8333, 0.2253], ["Si", 0.0, 0.0, 0.2253], ["Si", 0.1667, 0.3333, 0.2253], ["Si", 0.3333, 0.6667, 0.2253], ["Si", 0.3333, 0.1667, 0.2253], ["Si", 0.5, 0.5, 0.2253], ["Si", 0.6667, 0.8333, 0.2253], ["Si", 0.5, 1.0, 0.2253], ["Si", 0.6667, 0.3333, 0.2253], ["Si", 0.8333, 0.6667, 0.2253], ["Si", 0.8333, 0.1667, 0.2253], ["C", 0.1667, 0.6667, 0.2394], ["C", 0.3333, 0.0, 0.2394], ["C", 0.1667, 0.1667, 0.2394], ["C", 0.3333, 0.5, 0.2394], ["C", 0.5, 0.8333, 0.2394], ["C", 0.5, 0.3333, 0.2394], ["C", 0.6667, 0.6667, 0.2394], ["C", 0.8333, 0.0, 0.2394], ["C", 0.6667, 0.1667, 0.2394], ["C", 0.8333, 0.5, 0.2394], ["C", 0.0, 0.8333, 0.2394], ["C", 0.0, 0.3333, 0.2394], ["H", 0.1667, 0.6667, 0.2633], ["H", 0.3333, 0.0, 0.2633], ["H", 0.1667, 0.1667, 0.2633], ["H", 0.3333, 0.5, 0.2633], ["H", 0.5, 0.8333, 0.2633], ["H", 0.5, 0.3333, 0.2633], ["H", 0.6667, 0.6667, 0.2633], ["H", 0.8333, 0.0, 0.2633], ["H", 0.6667, 0.1667, 0.2633], ["H", 0.8333, 0.5, 0.2633], ["H", 0.0, 0.8333, 0.2633], ["H", 0.0, 0.3333, 0.2633], ["O", 0.6907, 0.187, 0.8974], ["O", 0.6815, 0.6809, 0.8492], ["Y", 0.8409, 0.8908, 0.6823], ["O", 0.1083, 0.3077, 0.8493], ["Y", 0.2339, 0.6154, 0.7381], ["O", 0.8224, 0.0027, 0.9019], ["O", 0.509, 0.0318, 0.9653], ["O", 0.3858, 0.7552, 0.8378], ["O", 0.0302, 0.8447, 0.6958], ["O", 0.823, 0.4623, 0.7752], ["Y", 0.4683, 0.643, 0.8661], ["Y", 0.5914, 0.7414, 0.7449], ["O", 0.5738, 0.3435, 0.8139], ["O", 0.3323, 0.2096, 0.8554], ["Y", 0.3194, 0.8661, 0.8676], ["O", 0.3929, 0.4959, 0.8216], ["O", 0.4964, 0.0624, 0.8435], ["Y", 0.8757, 0.6387, 0.7442], ["O", 0.5251, 0.5029, 0.6519], ["Y", 0.5929, 0.2776, 0.8641], ["O", 0.8297, 0.1783, 0.9634], ["O", 0.42, 0.1984, 0.7611], ["Ti", 0.7282, 0.0903, 0.7394], ["O", 0.8958, 0.7499, 0.7934], ["O", 0.0124, 0.9994, 0.6478], ["O", 0.3209, 0.1645, 0.6507], ["Y", 0.5305, 0.9201, 0.8074], ["O", 0.7445, 0.0136, 0.8377], ["O", 0.5438, 0.8719, 0.8879], ["Ti", 0.707, 0.0367, 0.8773], ["O", 0.1102, 0.5144, 0.8149], ["Ti", 0.2034, 0.4041, 0.8094], ["Y", 0.8969, 0.7316, 0.8657], ["O", 0.2079, 0.4449, 0.7685], ["Ti", 0.726, 0.5371, 0.6793], ["O", 0.5376, 0.3281, 0.9125], ["O", 0.82, 0.6511, 0.962], ["Y", 0.7894, 0.8015, 0.9338], ["Y", 0.8254, 0.423, 0.9267], ["O", 0.3063, 0.0729, 0.7056], ["Y", 0.462, 0.8555, 0.9345], ["O", 0.0243, 0.5448, 0.649], ["Y", 0.9962, 0.4535, 0.8584], ["O", 0.0853, 0.7156, 0.8513], ["O", 0.8333, 0.6762, 0.6494], ["Y", 0.4931, 0.8494, 0.682], ["O", 0.6472, 0.13, 0.7757], ["O", 0.4969, 0.0073, 0.6487], ["O", 0.7012, 0.9258, 0.7141], ["Ti", 0.4813, 0.466, 0.9233], ["O", 0.6531, 0.8008, 0.7919], ["O", 0.2845, 0.937, 0.7951], ["O", 0.1347, 0.4321, 0.7074], ["Y", 0.0856, 0.2438, 0.7424], ["Y", 0.9524, 0.3497, 0.6779], ["Ti", 0.1484, 0.1662, 0.8644], ["O", 0.1504, 0.2021, 0.7948], ["O", 0.6162, 0.6317, 0.9073], ["Y", 0.3454, 0.9634, 0.7449], ["O", 0.1592, 0.3355, 0.9622], ["O", 0.8297, 0.1631, 0.6501], ["O", 0.8966, 0.5504, 0.6972], ["Y", 0.33, 0.4708, 0.6796], ["O", 0.1483, 0.3403, 0.6497], ["O", 0.3369, 0.4692, 0.9034], ["Y", 0.8852, 0.9687, 0.8064], ["O", 0.5927, 0.5356, 0.7572], ["Y", 0.6321, 0.5859, 0.8064], ["O", 0.4893, 0.4956, 0.9632], ["Y", 0.1557, 0.9721, 0.9314], ["O", 0.6554, 0.3183, 0.9633], ["O", 0.5979, 0.3782, 0.7059], ["O", 0.3822, 0.0201, 0.9136], ["Y", 0.5082, 0.1742, 0.6793], ["Ti", 0.7141, 0.3067, 0.7973], ["O", 0.4318, 0.8158, 0.7595], ["O", 0.3243, 0.3449, 0.7215], ["O", 0.9937, 0.3791, 0.9068], ["Ti", 0.4915, 0.1702, 0.9395], ["O", 0.8222, 0.4975, 0.8806], ["Ti", 0.1589, 0.0407, 0.6811], ["O", 0.3409, 0.6751, 0.965], ["O", 0.2468, 0.7697, 0.6993], ["O", 0.4293, 0.6553, 0.7102], ["O", 0.6871, 0.3577, 0.6509], ["O", 0.9902, 0.9967, 0.9613], ["Y", 0.9768, 0.1804, 0.9308], ["O", 0.1692, 0.8486, 0.6478], ["O", 0.0313, 0.9878, 0.8459], ["O", 0.9705, 0.8156, 0.9083], ["Y", 0.0971, 0.7174, 0.802], ["O", 0.104, 0.717, 0.7523], ["O", 0.3488, 0.6665, 0.6501], ["Y", 0.189, 0.5239, 0.9323], ["O", 0.7329, 0.6729, 0.7062], ["O", 0.6639, 0.8414, 0.6504], ["Ti", 0.4789, 0.3578, 0.7382], ["O", 0.2793, 0.7094, 0.9038], ["O", 0.0022, 0.5059, 0.9621], ["Ti", 0.0843, 0.7177, 0.6785], ["O", 0.8672, 0.0672, 0.7626], ["O", 0.3446, 0.1654, 0.9623], ["O", 0.5472, 0.0497, 0.7146], ["O", 0.184, 0.8421, 0.9638], ["O", 0.6463, 0.8433, 0.9628], ["O", 0.0541, 0.1001, 0.7019], ["Y", 0.3317, 0.1545, 0.8077], ["O", 0.1384, 0.1446, 0.9046], ["O", 0.8615, 0.2461, 0.7223], ["O", 0.7961, 0.3152, 0.8328]]}, "structure_after_r2scan": {"lattice_angstrom": [[9.228, 5.328, 0.0], [-9.228, 5.328, 0.0], [0.0, 0.0, 44.71]], "sites_fractional": [["Si", 0.0066, 0.5079, 0.6122], ["Si", 0.1692, 0.8352, 0.6115], ["Si", 0.0022, 0.999, 0.6118], ["Si", 0.1614, 0.3315, 0.6133], ["Si", 0.3372, 0.6636, 0.6138], ["Si", 0.3311, 0.1659, 0.6135], ["Si", 0.5071, 0.4992, 0.6149], ["Si", 0.6671, 0.8335, 0.6134], ["Si", 0.4994, 0.998, 0.6121], ["Si", 0.6719, 0.3353, 0.6133], ["Si", 0.8348, 0.6681, 0.6121], ["Si", 0.8314, 0.1636, 0.6138], ["C", 0.1732, 0.67, 0.5986], ["C", 0.3342, 0.0019, 0.5987], ["C", 0.167, 0.1676, 0.599], ["C", 0.3359, 0.4963, 0.6002], ["C", 0.501, 0.8323, 0.5989], ["C", 0.502, 0.3318, 0.6001], ["C", 0.6677, 0.667, 0.5993], ["C", 0.8345, 0.9992, 0.5992], ["C", 0.6668, 0.1665, 0.5993], ["C", 0.8362, 0.5021, 0.599], ["C", 0.0011, 0.8321, 0.5981], ["C", 0.9977, 0.3348, 0.5992], ["Si", 0.1682, 0.6673, 0.5565], ["Si", 0.3335, 0.0005, 0.5565], ["Si", 0.1669, 0.1671, 0.5567], ["Si", 0.3341, 0.4991, 0.5574], ["Si", 0.5, 0.8328, 0.5568], ["Si", 0.4999, 0.3328, 0.5572], ["Si", 0.6664, 0.6666, 0.5569], ["Si", 0.8333, 0.9998, 0.5569], ["Si", 0.6667, 0.1668, 0.5569], ["Si", 0.8336, 0.5001, 0.5566], ["Si", 0.9998, 0.8327, 0.5562], ["Si", 0.9992, 0.3335, 0.5569], ["C", 0.1667, 0.5, 0.5427], ["C", 0.3333, 0.8333, 0.5427], ["C", 0.1667, 1.0, 0.5427], ["C", 0.3333, 0.3333, 0.5427], ["C", 0.5, 0.6667, 0.5427], ["C", 0.5, 0.1667, 0.5427], ["C", 0.6667, 0.5, 0.5427], ["C", 0.8333, 0.8333, 0.5427], ["C", 0.6667, 1.0, 0.5427], ["C", 0.8333, 0.3333, 0.5427], ["C", 0.0, 0.6667, 0.5427], ["C", 0.0, 0.1667, 0.5427], ["Si", 0.1667, 0.5, 0.5003], ["Si", 0.3333, 0.8333, 0.5003], ["Si", 0.1667, 1.0, 0.5003], ["Si", 0.3333, 0.3333, 0.5003], ["Si", 0.5, 0.6667, 0.5003], ["Si", 0.5, 0.1667, 0.5003], ["Si", 0.6667, 0.5, 0.5003], ["Si", 0.8333, 0.8333, 0.5003], ["Si", 0.6667, 1.0, 0.5003], ["Si", 0.8333, 0.3333, 0.5003], ["Si", 0.0, 0.6667, 0.5003], ["Si", 0.0, 0.1667, 0.5003], ["C", 0.1667, 0.6667, 0.4862], ["C", 0.3333, 0.0, 0.4862], ["C", 0.1667, 0.1667, 0.4862], ["C", 0.3333, 0.5, 0.4862], ["C", 0.5, 0.8333, 0.4862], ["C", 0.5, 0.3333, 0.4862], ["C", 0.6667, 0.6667, 0.4862], ["C", 0.8333, 0.0, 0.4862], ["C", 0.6667, 0.1667, 0.4862], ["C", 0.8333, 0.5, 0.4862], ["C", 0.0, 0.8333, 0.4862], ["C", 0.0, 0.3333, 0.4862], ["Si", 0.1667, 0.6667, 0.444], ["Si", 0.3333, 0.0, 0.444], ["Si", 0.1667, 0.1667, 0.444], ["Si", 0.3333, 0.5, 0.444], ["Si", 0.5, 0.8333, 0.444], ["Si", 0.5, 0.3333, 0.444], ["Si", 0.6667, 0.6667, 0.444], ["Si", 0.8333, 0.0, 0.444], ["Si", 0.6667, 0.1667, 0.444], ["Si", 0.8333, 0.5, 0.444], ["Si", 0.0, 0.8333, 0.444], ["Si", 0.0, 0.3333, 0.444], ["C", 1.0, 0.5, 0.43], ["C", 0.1667, 0.8333, 0.43], ["C", 0.0, 0.0, 0.43], ["C", 0.1667, 0.3333, 0.43], ["C", 0.3333, 0.6667, 0.43], ["C", 0.3333, 0.1667, 0.43], ["C", 0.5, 0.5, 0.43], ["C", 0.6667, 0.8333, 0.43], ["C", 0.5, 1.0, 0.43], ["C", 0.6667, 0.3333, 0.43], ["C", 0.8333, 0.6667, 0.43], ["C", 0.8333, 0.1667, 0.43], ["Si", 1.0, 0.5, 0.3877], ["Si", 0.1667, 0.8333, 0.3877], ["Si", 0.0, 0.0, 0.3877], ["Si", 0.1667, 0.3333, 0.3877], ["Si", 0.3333, 0.6667, 0.3877], ["Si", 0.3333, 0.1667, 0.3877], ["Si", 0.5, 0.5, 0.3877], ["Si", 0.6667, 0.8333, 0.3877], ["Si", 0.5, 1.0, 0.3877], ["Si", 0.6667, 0.3333, 0.3877], ["Si", 0.8333, 0.6667, 0.3877], ["Si", 0.8333, 0.1667, 0.3877], ["C", 0.1667, 0.6667, 0.3736], ["C", 0.3333, 0.0, 0.3736], ["C", 0.1667, 0.1667, 0.3736], ["C", 0.3333, 0.5, 0.3736], ["C", 0.5, 0.8333, 0.3736], ["C", 0.5, 0.3333, 0.3736], ["C", 0.6667, 0.6667, 0.3736], ["C", 0.8333, 0.0, 0.3736], ["C", 0.6667, 0.1667, 0.3736], ["C", 0.8333, 0.5, 0.3736], ["C", 0.0, 0.8333, 0.3736], ["C", 0.0, 0.3333, 0.3736], ["H", 0.1667, 0.6667, 0.3496], ["H", 0.3333, 0.0, 0.3496], ["H", 0.1667, 0.1667, 0.3496], ["H", 0.3333, 0.5, 0.3496], ["H", 0.5, 0.8333, 0.3496], ["H", 0.5, 0.3333, 0.3496], ["H", 0.6667, 0.6667, 0.3496], ["H", 0.8333, 0.0, 0.3496], ["H", 0.6667, 0.1667, 0.3496], ["H", 0.8333, 0.5, 0.3496], ["H", 0.0, 0.8333, 0.3496], ["H", 0.0, 0.3333, 0.3496], ["Si", 0.9992, 0.4996, 0.9987], ["Si", 0.1675, 0.8306, 0.0004], ["Si", 0.9958, 0.9956, 0.999], ["Si", 0.1635, 0.3316, 0.999], ["Si", 0.3322, 0.6663, 0.0016], ["Si", 0.3313, 0.1646, 0.0009], ["Si", 0.4978, 0.5002, 0.9998], ["Si", 0.6609, 0.8347, 0.9993], ["Si", 0.5004, 0.0048, 0.0026], ["Si", 0.6642, 0.331, 0.0004], ["Si", 0.8302, 0.6637, 0.999], ["Si", 0.8322, 0.1701, 0.9987], ["C", 0.1644, 0.6639, 0.0144], ["C", 0.3319, 0.0005, 0.015], ["C", 0.1638, 0.1642, 0.0128], ["C", 0.3312, 0.4977, 0.0139], ["C", 0.4977, 0.8353, 0.0146], ["C", 0.498, 0.3329, 0.0136], ["C", 0.6641, 0.6677, 0.0133], ["C", 0.8314, 0.0006, 0.0126], ["C", 0.6677, 0.1684, 0.0149], ["C", 0.8315, 0.498, 0.0132], ["C", 0.9985, 0.8314, 0.0133], ["C", 0.9992, 0.3335, 0.0136], ["Si", 0.1656, 0.6656, 0.0563], ["Si", 0.3328, 0.0, 0.0568], ["Si", 0.1658, 0.1659, 0.0559], ["Si", 0.3326, 0.4992, 0.0562], ["Si", 0.4998, 0.8337, 0.0567], ["Si", 0.4997, 0.3333, 0.0562], ["Si", 0.6662, 0.667, 0.0558], ["Si", 0.8331, 0.0001, 0.0556], ["Si", 0.6676, 0.1674, 0.0567], ["Si", 0.8332, 0.4995, 0.0558], ["Si", 0.9995, 0.8329, 0.0558], ["Si", 0.9999, 0.3335, 0.0558], ["C", 0.1667, 0.5, 0.0703], ["C", 0.3333, 0.8333, 0.0703], ["C", 0.1667, 1.0, 0.0703], ["C", 0.3333, 0.3333, 0.0703], ["C", 0.5, 0.6667, 0.0703], ["C", 0.5, 0.1667, 0.0703], ["C", 0.6667, 0.5, 0.0703], ["C", 0.8333, 0.8333, 0.0703], ["C", 0.6667, 1.0, 0.0703], ["C", 0.8333, 0.3333, 0.0703], ["C", 0.0, 0.6667, 0.0703], ["C", 0.0, 0.1667, 0.0703], ["Si", 0.1667, 0.5, 0.1126], ["Si", 0.3333, 0.8333, 0.1126], ["Si", 0.1667, 1.0, 0.1126], ["Si", 0.3333, 0.3333, 0.1126], ["Si", 0.5, 0.6667, 0.1126], ["Si", 0.5, 0.1667, 0.1126], ["Si", 0.6667, 0.5, 0.1126], ["Si", 0.8333, 0.8333, 0.1126], ["Si", 0.6667, 1.0, 0.1126], ["Si", 0.8333, 0.3333, 0.1126], ["Si", 0.0, 0.6667, 0.1126], ["Si", 0.0, 0.1667, 0.1126], ["C", 0.1667, 0.6667, 0.1267], ["C", 0.3333, 0.0, 0.1267], ["C", 0.1667, 0.1667, 0.1267], ["C", 0.3333, 0.5, 0.1267], ["C", 0.5, 0.8333, 0.1267], ["C", 0.5, 0.3333, 0.1267], ["C", 0.6667, 0.6667, 0.1267], ["C", 0.8333, 0.0, 0.1267], ["C", 0.6667, 0.1667, 0.1267], ["C", 0.8333, 0.5, 0.1267], ["C", 0.0, 0.8333, 0.1267], ["C", 0.0, 0.3333, 0.1267], ["Si", 0.1667, 0.6667, 0.169], ["Si", 0.3333, 0.0, 0.169], ["Si", 0.1667, 0.1667, 0.169], ["Si", 0.3333, 0.5, 0.169], ["Si", 0.5, 0.8333, 0.169], ["Si", 0.5, 0.3333, 0.169], ["Si", 0.6667, 0.6667, 0.169], ["Si", 0.8333, 0.0, 0.169], ["Si", 0.6667, 0.1667, 0.169], ["Si", 0.8333, 0.5, 0.169], ["Si", 0.0, 0.8333, 0.169], ["Si", 0.0, 0.3333, 0.169], ["C", 1.0, 0.5, 0.1829], ["C", 0.1667, 0.8333, 0.1829], ["C", 0.0, 0.0, 0.1829], ["C", 0.1667, 0.3333, 0.1829], ["C", 0.3333, 0.6667, 0.1829], ["C", 0.3333, 0.1667, 0.1829], ["C", 0.5, 0.5, 0.1829], ["C", 0.6667, 0.8333, 0.1829], ["C", 0.5, 1.0, 0.1829], ["C", 0.6667, 0.3333, 0.1829], ["C", 0.8333, 0.6667, 0.1829], ["C", 0.8333, 0.1667, 0.1829], ["Si", 1.0, 0.5, 0.2253], ["Si", 0.1667, 0.8333, 0.2253], ["Si", 0.0, 0.0, 0.2253], ["Si", 0.1667, 0.3333, 0.2253], ["Si", 0.3333, 0.6667, 0.2253], ["Si", 0.3333, 0.1667, 0.2253], ["Si", 0.5, 0.5, 0.2253], ["Si", 0.6667, 0.8333, 0.2253], ["Si", 0.5, 1.0, 0.2253], ["Si", 0.6667, 0.3333, 0.2253], ["Si", 0.8333, 0.6667, 0.2253], ["Si", 0.8333, 0.1667, 0.2253], ["C", 0.1667, 0.6667, 0.2394], ["C", 0.3333, 0.0, 0.2394], ["C", 0.1667, 0.1667, 0.2394], ["C", 0.3333, 0.5, 0.2394], ["C", 0.5, 0.8333, 0.2394], ["C", 0.5, 0.3333, 0.2394], ["C", 0.6667, 0.6667, 0.2394], ["C", 0.8333, 0.0, 0.2394], ["C", 0.6667, 0.1667, 0.2394], ["C", 0.8333, 0.5, 0.2394], ["C", 0.0, 0.8333, 0.2394], ["C", 0.0, 0.3333, 0.2394], ["H", 0.1667, 0.6667, 0.2633], ["H", 0.3333, 0.0, 0.2633], ["H", 0.1667, 0.1667, 0.2633], ["H", 0.3333, 0.5, 0.2633], ["H", 0.5, 0.8333, 0.2633], ["H", 0.5, 0.3333, 0.2633], ["H", 0.6667, 0.6667, 0.2633], ["H", 0.8333, 0.0, 0.2633], ["H", 0.6667, 0.1667, 0.2633], ["H", 0.8333, 0.5, 0.2633], ["H", 0.0, 0.8333, 0.2633], ["H", 0.0, 0.3333, 0.2633], ["O", 0.6851, 0.1613, 0.8995], ["O", 0.6822, 0.6435, 0.8469], ["Y", 0.8395, 0.8724, 0.682], ["O", 0.1064, 0.2777, 0.8482], ["Y", 0.2354, 0.5941, 0.7382], ["O", 0.8169, 0.9901, 0.9015], ["O", 0.506, 0.0254, 0.9656], ["O", 0.3797, 0.726, 0.8382], ["O", 0.027, 0.8247, 0.6962], ["O", 0.8049, 0.4416, 0.7771], ["Y", 0.4789, 0.6227, 0.8642], ["Y", 0.5936, 0.721, 0.7441], ["O", 0.564, 0.3052, 0.8154], ["O", 0.3214, 0.1611, 0.8549], ["Y", 0.3131, 0.8402, 0.8679], ["O", 0.3902, 0.4615, 0.8205], ["O", 0.5186, 0.0284, 0.849], ["Y", 0.8759, 0.6163, 0.7437], ["O", 0.526, 0.4962, 0.652], ["Y", 0.5864, 0.2464, 0.8658], ["O", 0.8326, 0.1826, 0.9622], ["O", 0.4159, 0.1751, 0.7603], ["Ti", 0.7235, 0.0673, 0.7389], ["O", 0.895, 0.7296, 0.7897], ["O", 0.0108, 0.99, 0.6481], ["O", 0.3218, 0.1577, 0.651], ["Y", 0.5287, 0.8904, 0.8077], ["O", 0.735, 0.9708, 0.838], ["O", 0.5373, 0.8363, 0.8894], ["Ti", 0.6899, 0.0073, 0.8762], ["O", 0.1083, 0.4893, 0.8148], ["Ti", 0.1997, 0.3786, 0.8088], ["Y", 0.8842, 0.6901, 0.8688], ["O", 0.2042, 0.42, 0.768], ["Ti", 0.7217, 0.5215, 0.6785], ["O", 0.5255, 0.3101, 0.9115], ["O", 0.822, 0.6578, 0.9631], ["Y", 0.7858, 0.7936, 0.9336], ["Y", 0.8223, 0.3783, 0.9279], ["O", 0.3051, 0.05, 0.7048], ["Y", 0.4582, 0.8489, 0.935], ["O", 0.024, 0.5342, 0.6489], ["Y", 0.9939, 0.4254, 0.8583], ["O", 0.0746, 0.6828, 0.8515], ["O", 0.8317, 0.6669, 0.6497], ["Y", 0.4919, 0.8322, 0.6813], ["O", 0.6438, 0.1038, 0.7763], ["O", 0.4935, 0.9929, 0.6487], ["O", 0.6967, 0.9061, 0.7131], ["Ti", 0.4891, 0.4593, 0.9232], ["O", 0.6435, 0.7647, 0.7921], ["O", 0.2864, 0.9166, 0.7968], ["O", 0.1317, 0.4122, 0.7077], ["Y", 0.0773, 0.2202, 0.7414], ["Y", 0.9507, 0.339, 0.678], ["Ti", 0.1394, 0.1315, 0.8634], ["O", 0.1423, 0.1752, 0.7933], ["O", 0.6331, 0.6138, 0.9054], ["Y", 0.3457, 0.9421, 0.7446], ["O", 0.1578, 0.327, 0.9623], ["O", 0.8242, 0.1581, 0.65], ["O", 0.894, 0.5319, 0.6966], ["Y", 0.3264, 0.4527, 0.6789], ["O", 0.1431, 0.3297, 0.6495], ["O", 0.3489, 0.4727, 0.9034], ["Y", 0.8767, 0.9328, 0.8057], ["O", 0.5765, 0.5072, 0.7562], ["Y", 0.6319, 0.5493, 0.8043], ["O", 0.4926, 0.4949, 0.9628], ["Y", 0.1516, 0.9533, 0.9316], ["O", 0.6492, 0.3138, 0.9632], ["O", 0.5956, 0.3621, 0.7055], ["O", 0.3787, 0.0098, 0.9135], ["Y", 0.5078, 0.1586, 0.6788], ["Ti", 0.7075, 0.2774, 0.798], ["O", 0.4329, 0.7961, 0.7594], ["O", 0.3153, 0.3185, 0.7198], ["O", 0.0015, 0.3591, 0.9064], ["Ti", 0.4828, 0.1594, 0.9403], ["O", 0.8167, 0.4608, 0.8818], ["Ti", 0.1576, 0.0207, 0.6804], ["O", 0.3402, 0.669, 0.9652], ["O", 0.2424, 0.7487, 0.6997], ["O", 0.4281, 0.6357, 0.7099], ["O", 0.6834, 0.3478, 0.6507], ["O", 0.9908, 0.9899, 0.9613], ["Y", 0.9786, 0.1632, 0.9306], ["O", 0.1683, 0.8419, 0.6485], ["O", 0.0209, 0.9553, 0.8453], ["O", 0.9662, 0.8019, 0.9084], ["Y", 0.095, 0.6968, 0.8025], ["O", 0.103, 0.6911, 0.7532], ["O", 0.3465, 0.6546, 0.6501], ["Y", 0.1891, 0.5152, 0.933], ["O", 0.7322, 0.656, 0.707], ["O", 0.6649, 0.8334, 0.6502], ["Ti", 0.4697, 0.3329, 0.7368], ["O", 0.2636, 0.7069, 0.9066], ["O", 0.0013, 0.4978, 0.9619], ["Ti", 0.0825, 0.7015, 0.6782], ["O", 0.8564, 0.0347, 0.7619], ["O", 0.3371, 0.1562, 0.9626], ["O", 0.5458, 0.0325, 0.7147], ["O", 0.1843, 0.8339, 0.9647], ["O", 0.6459, 0.8391, 0.9626], ["O", 0.0505, 0.0751, 0.7024], ["Y", 0.3211, 0.1346, 0.8061], ["O", 0.1351, 0.1252, 0.9037], ["O", 0.8606, 0.2251, 0.7226], ["O", 0.7938, 0.2857, 0.8329]]}, "definitions": "The barrier for holes is the channel's valence edge less the insulator's, and that for electrons is the insulator's conduction edge less the channel's. By our own rule, the glass's valence edge passes over one filled level for every 20 anions, which in oxides usually puts it 0.2 to 0.7 eV under the highest, and with nitrogen can put it further. Its conduction edge passes over up to as many empty levels that are spread over fewer than ten atoms.", "notes_on_the_results": {"known_limit": "Against 12 measured cases on GaN and SiC, ten of this method's conduction edges were within about 0.8 eV, as often high as low. MgO's was about 3 eV too low, and that of an oxide of Al and Ti 1.5 eV too high. So a change in the barrier for electrons between insulators was no better than predicting none. "}, "run_times": ["r²SCAN and HSE06 on the channel's crystal (8 atoms): 8 s on 16 vCPUs (Intel Xeon).", "melt, quench and vibrations of the glass with PET-MAD, 6 runs (98 atoms): 1,587 to 1,662 s each on 4 vCPUs (AMD EPYC).", "r²SCAN relaxation of the glass in the DFT code, 6 runs (98 atoms): 84 to 285 s each on 16 vCPUs (AMD EPYC).", "levels of the glass in the DFT code, once with HSE06 and twice with dielectric-dependent PBE0, 6 runs (98 atoms): 215 to 351 s each on 16 vCPUs (AMD EPYC).", "melt and quench of the insulator on the channel with PET-MAD, 10 runs (278 atoms): 615 to 1,446 s each on 16 vCPUs (AMD EPYC, Intel Xeon).", "r²SCAN relaxation of the stack in the DFT code, 10 runs (374 atoms): 202 to 395 s each on 16 vCPUs (AMD EPYC)."]}